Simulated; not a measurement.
{"formula": "ScVFe4", "space_group": "F-43m", "property": "orbital make-up of the electronic states", "method": {"name": "r²SCAN, with Löwdin's projections of the states", "program": "our DFT code", "known_error": "In our tests on 61 crystals, our DFT code and VASP agreed within 0.05 eV on a centre and 1 point on a share nine times in ten, but another choice of orbitals often changes a share by 10 to 60% of itself, and typically moves a centre by 0.1 eV, or by 0.3 for an early metal's d and 0.7 for a metal's p."}, "notes": ["Our DFT code projects the states on free atoms' orbitals, made orthogonal by Löwdin's method, and our own script averages over energy, so counts and shares are approximate.", "A shell's centre is the mean energy of the middle 80% of its filled states, over all its element's atoms, and its marks are the means around their 10% and 90% points. Its count includes its share of the bonds, so a formally empty shell has one too.", "Energies are from the Fermi level, and states are counted down to −12 eV, or −17 for Sc 3d and V 3d. A shell may have gaps between its marks, so its centre is a mean and needn't be a level. Weight in a distant band can pull a mark far out, and the centre too.", "Densities of states are of both spins, and are converged to about 5%, except beside narrow peaks and in dips. Those at the Fermi level are averaged over about 0.1 eV, so beside a steep edge they take in its tail.", "The rest of the states lies in shells that aren't named, such as most elements' outer s, or in no orbital, as between the atoms. Most metals' empty p shells aren't projected on, so their neighbours' counts and shares take in part of that weight.", "The d shell of Sc is wide enough to take in part of the neighbours' states, so its weight in the filled states and at the Fermi level can be too high.", "The remaining notes are on the crystal's structure and ground state.", "r²SCAN puts the magnetic metals Cr, Fe and Co too low in energy beside many of their compounds, so one that has been made can seem unstable, most of all where that element is among its competing phases.", "r²SCAN can give a metal moments that are too large, or that the real one lacks, and can choose the wrong order."], "structure": {"cell": {"a": 6.915}, "sites": [["Sc", "4a", 0, 0, 0], ["V", "4c", 0.25, 0.25, 0.25], ["Fe", "16e", 0.6248, 0.6248, 0.6248]], "relaxed_in": "r²SCAN", "starting_structure": "a calculated one from the Alexandria database"}, "values": {"filled_shells": {"Sc 3d": {"electrons_per_atom": 2.0, "centre_eV": -2.23, "lower_mark_eV": -4.4, "upper_mark_eV": -0.6}, "V 3d": {"electrons_per_atom": 3.8, "centre_eV": -2.16, "lower_mark_eV": -3.7, "upper_mark_eV": -0.8}, "Fe 3d": {"electrons_per_atom": 6.8, "centre_eV": -2.66, "lower_mark_eV": -4.4, "upper_mark_eV": -1.0}}, "states_at_the_fermi_level_per_eV_per_atom": 0.71, "mean_states_per_eV_per_atom_in_ranges_from_the_fermi_level": {"−1.5 to 0 eV": 1.02, "−0.3 to 0 eV": 0.63, "0 to 0.3 eV": 0.87, "0 to 1.5 eV": 1.15}, "shares_at_the_fermi_level_percent": {"Fe 3d": 50, "V 3d": 22, "Sc 3d": 11, "the rest": 17}, "states_at_the_fermi_level_per_eV_per_atom_of_its_element": {"Sc 3d": 0.47, "V 3d": 0.94, "Fe 3d": 0.54}}, "ground_state": {"method": "r²SCAN", "program": "our DFT code", "energy_above_hull_meV_per_atom": 51, "magnetic_order": "ferrimagnetic"}, "notes_on_the_results": {"notes": ["Within 1.5 eV of the Fermi level the density of states, per eV and atom and averaged over about 0.1 eV, is highest (2.42) at +1.45 eV. Within 1.5 eV of the Fermi level it is lowest (0.27) at −0.50 eV."]}, "run_times": {"this_property": ["Our DFT code, r²SCAN single point with density of states (6 atoms, 9×9×9 k-mesh, 17×17×17 k-mesh for the density of states, spin-polarised): 61 s on 4 vCPUs (AMD EPYC)."]}}